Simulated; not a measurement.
{"formula": "BaMg2MnTe4", "space_group": "Cmcm", "property": "Bader charges", "method": {"name": "r²SCAN+rVV10, with Bader's analysis of the density", "program": "our DFT code", "known_error": "In our tests on over 100 crystals, our DFT code's and VASP's mean charges of an element differed by 0.01 e in the median, and by about 0.3 e at most, in perchlorates, where our DFT code's match a calculation with all the electrons."}, "notes": ["Sites are numbered by element in the order of the structure's list, and are given only where an element's atoms differ by 0.05 e or more.", "A Bader charge is not an oxidation state: in a salt it's usually smaller, and in an alloy it also counts how the atoms share the space.", "Our own script averages the atoms' charges, and gives any maximum of the density on a bond between two like atoms of a non-metal or metalloid to those atoms.", "The values leave out spin–orbit coupling.", "The remaining notes are on the crystal's structure and ground state.", "Without a U, the gap in r²SCAN+rVV10 of a compound with moments on an open d shell can be several times too narrow.", "With spin–orbit coupling a gap in r²SCAN+rVV10 is usually too narrow, so it needn't be nearer the real one than the gap without.", "r²SCAN+rVV10 can choose the wrong magnetic order, or give one to a crystal that really has none."], "caution": "The crystal's structure or ground state is in some doubt; see the notes after the results.", "structure": {"cell": {"a": 4.391, "b": 14.716, "c": 15.011}, "sites": [["Ba", "4c", 0, 0.1247, 0.25], ["Mg", "8f", 0, 0.3755, 0.055], ["Mn", "4c", 0, 0.8434, 0.25], ["Te", "4a", 0, 0, 0], ["Te", "4c", 0, 0.446, 0.25], ["Te", "8f", 0, 0.262, 0.6071]], "relaxed_in": "r²SCAN+rVV10", "starting_structure": "a calculated one from the Alexandria database"}, "values": {"mean_charges_e": {"Ba": 1.4, "Mg": 1.65, "Mn": 0.89, "Te": -1.39}, "charges_of_unlike_sites_e": {"Te1": -1.56, "Te2": -1.28, "Te3": -1.37}, "mean_basin_volumes_Å3": {"Ba": 28.3, "Mg": 7.2, "Mn": 14.9, "Te": 46.2}}, "ground_state": {"method": "r²SCAN+rVV10", "program": "our DFT code", "energy_above_hull_meV_per_atom": 84, "magnetic_order": "antiferromagnetic"}, "notes_on_the_results": {"notes": ["The remaining notes are on the crystal's structure and ground state.", "The ground state's band edges weren't searched for again with spin–orbit coupling, so its gap with that may be too wide."]}, "run_times": {"this_property": ["Our DFT code, r²SCAN+rVV10 single point with Bader charges (32 atoms, 48 k-points, spin-polarised): 1.7 min on 16 vCPUs (AMD EPYC)."]}}